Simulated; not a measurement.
{"formula": "Li2Nb4O11", "space_group": "C2/m", "property": "surface energy and band edges", "of": {"face": "(0 1 0)", "termination": "Li2Nb4O11, with Li2Nb4O11 at 1.86 Å beneath it as cut"}, "method": {"name": "r²SCAN+rVV10 on a slab, with HSE06 for the band edges that are marked so", "program": "dft", "known_error": "In our tests on ten faces, ionisation energies were on average 0.4 eV off in HSE06 and 0.8 in r²SCAN, and up to 1.1 and 1.7 too low (MgO), and seven faces' affinities 0.3 and 0.4 eV off on average, and up to 0.9 and 1.2; the surface energy is untested."}, "notes": ["The band edges are the crystal's own, and leave out the face's states in the gap.", "The cut breaks 6.4 Li–O (2.20 to 2.49 Å) and 6.4 Nb–O (1.98 to 1.99 Å) bonds per nm², for the two new faces together.", "The slab is bare and stoichiometric. A learned potential (PET-OMat) chose its cut and starting positions, from which r²SCAN+rVV10 relaxed it, with its middle held. A reconstruction may have been missed.", "The remaining notes are on the crystal's structure and ground state.", "In a wide-gap oxide of Ti, V, Nb, Ta, Mo or W, the gap in r²SCAN+rVV10 is typically 0 to 15% below the measured edge of absorption, by our tests."], "caution": "Some of these results are doubtful; see the notes after them.", "values": {"surface_energy_J_per_m2": 0.75, "ionisation_energy_eV": 7.23, "electron_affinity_eV": 4.13, "ionisation_energy_hse06_eV": 7.95, "electron_affinity_hse06_eV": 3.82, "gap_at_face_eV": 2.94, "filled_surface_states_above_valence_top_eV": 0.16, "tensile_surface_stress_averaged_over_directions_N_per_m": 0.5, "outer_atoms_move_out_from_slab_middle_A": {"Li": -0.95, "Nb": 0.0, "O": {"least": -0.44, "greatest": 0.85}}}, "structure": {"cell": {"a": 15.496, "b": 3.727, "c": 11.072, "beta": 133.59}, "sites": [["Li", "4i", 0.1476, 0, 0.8539], ["Nb", "4i", 0.1709, 0, 0.1832], ["Nb", "4i", 0.3867, 0, 0.6141], ["O", "2a", 0, 0, 0], ["O", "4i", 0.1585, 0, 0.3914], ["O", "4i", 0.2179, 0, 0.0765], ["O", "4i", 0.3433, 0, 0.4117], ["O", "4i", 0.3391, 0, 0.7653], ["O", "4i", 0.4564, 0, 0.2345]], "relaxed_in": "r²SCAN+rVV10", "starting_structure": "a calculated one from the Alexandria database", "slab": {"atoms": 153, "thickness_A": 16.8, "surface_cell": {"a": 11.07, "b": 11.23, "gamma": 88.0}}}, "ground_state": {"method": "r²SCAN+rVV10", "program": "dft", "energy_above_hull_meV_per_atom": 100, "magnetic_order": "none"}, "notes_on_the_results": {"notes": ["Relaxing forms new Li–O bonds of 1.86 Å in place of severed ones.", "It moves O atoms by up to 1.0 Å, so the values are of a face that has rearranged, and may no longer end as it was cut.", "Relaxed in a learned potential, the crystal itself gains a little by distorting, which may have lowered this surface energy by up to 0.07 J/m².", "The surface stress isn't converged with thickness: a thinner slab gives 0.7 N/m.", "The remaining notes are on the crystal's structure and ground state.", "Another structure of this formula, one from the Materials Project in space group C2/c, lies 45 meV per atom below the crystal."]}, "run_times": {"this_property": ["The learned potential PET-OMat, first guess at the structure, which DFT may not use (17 atoms): 13 s on 4 vCPUs (AMD EPYC).", "The learned potential PET-OMat, screening and relaxations of candidate slabs, 4 runs (at most 128 atoms): from 2.3 min (1 face) to 16 min (15 faces) on 16 vCPUs (AMD EPYC), summing to 34 min.", "r²SCAN+rVV10 relaxation in a fixed cell, 5 runs (cell with vacuum): from 24 s (51 atoms, 5 k-points, 7 steps) to 80 s (153 atoms, 4 k-points, 9 steps) on 16 vCPUs (AMD EPYC), summing to 4.0 min.", "r²SCAN+rVV10 single point, 7 runs (cell with vacuum): from 16 s (51 atoms, 4 k-points) to 52 s (85 atoms, 12 k-points) on 16 vCPUs (AMD EPYC), summing to 3.8 min.", "r²SCAN+rVV10 single point, 3 runs (17 atoms): from 20 s (84 k-points) to 24 s (52 k-points) on 4 vCPUs, summing to 65 s.", "r²SCAN+rVV10 single point with band energies, 2 runs (cell with vacuum): 89 s (85 atoms, 12 k-points, bands at 24 k-points) and 2.0 min (153 atoms, 4 k-points, bands at 14 k-points) on 16 vCPUs (AMD EPYC).", "r²SCAN+rVV10 single point with band energies, 2 runs (17 atoms, bands at 1 k-point): 7 s (24 k-points) and 11 s (40 k-points) on 4 vCPUs (AMD EPYC).", "HSE06 single point with band energies (17 atoms, 24 k-points, bands at 4 k-points): 15 s on 16 vCPUs (AMD EPYC).", "HSE06 single point, 2 runs (4 k-points, cell with vacuum): 77 s (51 atoms) and 4.1 min (102 atoms) on 16 vCPUs (AMD EPYC).", "Together these used 14 vCPU-hours.", "These runs were for 3 cuts of its faces together."]}}